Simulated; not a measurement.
{"formula": "Hf8C4ON3", "space_group": "R-3m", "property": "Bader charges", "method": {"name": "r²SCAN, with Bader's analysis of the density", "program": "our DFT code", "known_error": "In our tests on over 100 crystals, our DFT code's and VASP's mean charges of an element differed by 0.01 e in the median, and by about 0.3 e at most, in perchlorates, where our DFT code's match a calculation with all the electrons."}, "notes": ["Sites are numbered by element in the order of the structure's list, and are given only where an element's atoms differ by 0.05 e or more.", "A Bader charge is not an oxidation state: in a salt it's usually smaller, and in an alloy it also counts how the atoms share the space.", "Our own script averages the atoms' charges, and gives any maximum of the density on a bond between two like atoms of a non-metal or metalloid to those atoms.", "Electrons between the atoms, as in an electride, count as an atom's unless the density has a maximum there.", "The values leave out spin–orbit coupling."], "values": {"mean_charges_e": {"Hf": 2.05, "C": -2.25, "O": -1.51, "N": -1.95}, "charges_of_unlike_sites_e": {"Hf1": 2.08, "Hf2": 2.03}, "mean_basin_volumes_Å3": {"Hf": 11.2, "C": 13.5, "O": 11.6, "N": 12.7}}, "structure": {"cell": {"a": 6.484, "c": 15.927}, "sites": [["Hf", "6c", 0, 0, 0.2515], ["Hf", "18h", 0.1633, 0.8367, 0.08], ["C", "3a", 0, 0, 0], ["C", "9e", 0.5, 0, 0], ["O", "3b", 0, 0, 0.5], ["N", "9d", 0.5, 0, 0.5]], "relaxed_in": "r²SCAN", "starting_structure": "a calculated one from the Alexandria database"}, "ground_state": {"method": "r²SCAN", "program": "our DFT code", "energy_above_hull_meV_per_atom": 32, "magnetic_order": "none"}, "run_times": {"this_property": ["Our DFT code, r²SCAN single point with Bader charges (16 atoms, 10×10×10 k-mesh): 14 s on 16 vCPUs (AMD EPYC)."]}}